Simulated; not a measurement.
{"formula": "MnFeGe", "space_group": "P-3m1", "property": "lattice thermal conductivity", "of": {"temperature_K": 600}, "method": {"name": "the phonons' Boltzmann equation with three-phonon, four-phonon and isotope scattering but none by electrons or spins, and wave-like tunnelling between branches, on forces from r²SCAN", "program": "The DFT code, phono3py 4.13 and FourPhonon 1.3, with our own scripts for the force constants", "known_error": "In our test on six metals, against the lattice's part in published calculations that have the electrons' scattering, three came within 15% and three were about 2 to 4 times too high, and four carbides and nitrides that we checked for their high values were 4 to 9 times too high."}, "notes": ["Those differ slightly, which adds to the error of any difference between the runs, and can by itself fail a check.", "The crystal is taken as perfectly ordered, and any mixing of its elements on one kind of site, as in a solid solution, would usually lower the conductivity, and greatly if their masses differ widely.", "The conductivity is a mean over directions, for the perfect lattice as it is at 0 K, whether or not that survives to this temperature.", "The force constants were fitted to the forces in 124 randomly displaced supercells, without the long-range forces of Born charges, which need a gap.", "The forces are those of the ferrimagnetic state that was calculated, at 0 K. Heat that the spins carry is left out, and so is their scattering of phonons. That scattering would lower the lattice's part, above all where the spins are disordered.", "In r²SCAN the crystal has no gap, or one of under 0.1 eV. Heat that electrons carry, which is most of a good metal's, is left out, and so is their scattering of phonons. In our test, InAs, InSb and black phosphorus, whose calculated gaps are under 0.1 eV, came within 13% of their measured conductivities. Cu, TiC and θ-TaN came within 15% of the lattice's part in published calculations that have that scattering, but W was 4 times as high. Al was about 2 to 3.5 times as high as published even without it. TiN, HfN, TaC and NbC, which were checked for their high values, were 4 to 9 times as high as published lattice parts.", "The strongest bonds set the cubic forces' share, which says little of a loosely held atom.", "The carriers' medians are weighted by the heat that each mode carries, and that of the free path needn't be the product of the other two. These medians follow whichever modes still carry the heat, so more scattering can raise them.", "Branches are counted from the lowest at each wavevector.", "The phonons' mesh has 1,859 wavevectors, and a listed mode's share of the heat is that of all its equivalent wavevectors together. The modes nearest Γ also stand for the longer waves that the mesh misses, so their shares, and those of the lowest frequencies, depend on the mesh. The four-phonon rates are sampled at random, so the lifetime and share of a mode that is scattered mostly that way can be far off.", "Tunnelling between branches is in the conductivity, and is left out of the shares of the heat and of the medians. Tunnelling isn't calculated again for any figure in grains, with one isotope or without four-phonon scattering.", "The grains' walls are taken to scatter every phonon.", "The heat capacity and the diffusivity too are the vibrations' alone.", "The supercells' electrons are smeared by 0.2 eV, which weakens any anomaly that comes from the Fermi surface.", "Wavevectors q are in the reciprocal axes of the conventional cell.", "The remaining notes are on the crystal's structure and ground state.", "r²SCAN puts the magnetic metals Cr, Fe and Co too low in energy beside many of their compounds, so one that has been made can seem unstable, most of all where that element is among its competing phases.", "r²SCAN can give a metal moments that are too large, or that the real one lacks, and can choose the wrong order.", "r²SCAN's large moments on Mn made several metals' volumes over 5% too large in our tests."], "caution": "Some of these results are doubtful; see the notes after them.", "structure": {"cell": {"a": 4.132, "c": 5.325}, "sites": [["Mn", "1a", 0, 0, 0], ["Mn", "1b", 0, 0, 0.5], ["Fe", "2d", "1/3", "2/3", 0.2014], ["Ge", "2d", "1/3", "2/3", 0.7387]], "relaxed_in": "r²SCAN", "starting_structure": "a calculated one from the Open Quantum Materials Database"}, "values": {"conductivity_W_per_m_K": 1.9, "conductivity_by_axis_W_per_m_K": {"a": 2.2, "b": 2.2, "c": 1.4}, "isotopically_pure_conductivity_W_per_m_K": 1.9, "conductivity_in_100_nm_grains_W_per_m_K": 1.8, "lattice_thermal_diffusivity_mm2_per_s": 0.62, "isochoric_heat_capacity_MJ_per_m3_K": 3.1, "heat_carriers": {"median_free_path_nm": 2.8, "median_speed_km_per_s": 2.6, "median_lifetime_ps": 1.0, "percent_of_heat_capacity_that_carries_half_the_heat": 2.5}, "frequency_below_which_heat_is_carried_cm-1": {"50%": 79, "90%": 199}, "percent_of_heat_by_frequency_cm-1": {"0 to 25": 10, "25 to 50": 21, "50 to 75": 15, "75 to 100": 15, "100 to 125": 11, "125 to 150": 7, "150 to 175": 6, "175 to 200": 6, "200 to 225": 5, "over 225": 5}, "percent_of_heat_by_branch": {"1": 18, "2": 24, "3": 24, "4": 4, "5": 5, "6": 3, "7 to 18": 22}, "modes_that_carry_the_most_heat": [{"branch": 3, "at": "q = (1/13, 0, 0)", "equivalent_wavevectors": 6, "frequency_cm-1": 39, "speed_km_per_s": 5.4, "lifetime_ps": 8.5, "percent_of_heat": 5.5}, {"branch": 1, "at": "q = (1/13, 0, 0)", "equivalent_wavevectors": 6, "frequency_cm-1": 18, "speed_km_per_s": 2.6, "lifetime_ps": 22, "percent_of_heat": 3.4}, {"branch": 2, "at": "q = (1/13, 0, 0)", "equivalent_wavevectors": 6, "frequency_cm-1": 20, "speed_km_per_s": 2.9, "lifetime_ps": 14, "percent_of_heat": 2.5}, {"branch": 3, "at": "q = (1/13, 1/13, 1/11)", "equivalent_wavevectors": 12, "frequency_cm-1": 70, "speed_km_per_s": 5.0, "lifetime_ps": 2.4, "percent_of_heat": 1.7}, {"branch": 3, "at": "q = (1/13, 0, 1/11)", "equivalent_wavevectors": 6, "frequency_cm-1": 42, "speed_km_per_s": 4.8, "lifetime_ps": 3.5, "percent_of_heat": 1.4}, {"branch": 1, "at": "q = (0, 0, 1/11)", "equivalent_wavevectors": 2, "frequency_cm-1": 15, "speed_km_per_s": 2.6, "lifetime_ps": 28, "percent_of_heat": 1.1}, {"branch": 2, "at": "q = (0, 0, 1/11)", "equivalent_wavevectors": 2, "frequency_cm-1": 15, "speed_km_per_s": 2.6, "lifetime_ps": 28, "percent_of_heat": 1.1}, {"branch": 3, "at": "q = (1/13, 1/13, 0)", "equivalent_wavevectors": 6, "frequency_cm-1": 66, "speed_km_per_s": 5.1, "lifetime_ps": 2.7, "percent_of_heat": 1.1}], "heat_capacity_weighted_anharmonic_linewidth_percent_of_frequency": 7.6, "cubic_forces_at_classical_thermal_displacements_percent_of_harmonic": 25, "four_phonon_percent_of_heat_carrying_phonons_scattering": 21, "tunnelling_percent_of_conductivity": 22}, "ground_state": {"method": "r²SCAN", "program": "dft", "energy_above_hull_meV_per_atom": 97, "magnetic_order": "ferrimagnetic"}, "notes_on_the_results": {"notes": ["The conductivity would be 26% higher without four-phonon scattering, and unchanged in the relaxation-time approximation.", "Our own correction for the longest sound waves, which phono3py's mesh samples poorly, gives 7% of the conductivity.", "At 600 K its phonons are strongly damped. Heat then also shifts their frequencies, which is left out, and can change the value by a third or more.", "The fitted force constants give no imaginary phonon.", "Its harmonic spectrum, by frozen waves, leaves it unsettled whether any mode is imaginary. The lowest came out at 5i cm⁻¹ at L.", "The remaining notes are on the crystal's structure and ground state.", "The crystal's relaxation began in space group P6_3/mmc with 6 atoms in the primitive cell, and didn't keep that symmetry.", "The crystal lies 97 meV per atom above another structure of this formula, one built by analogy with a form of MnNiGe, in space group Pnma.", "Against the structure on which the magnetic orders were first compared, the lowest one's relaxation strains the crystal by up to 1.3% and shifts atoms by up to 0.26 Å."]}, "run_times": {"this_property": ["Drawing of randomly displaced supercells: 1 s on 4 vCPUs (AMD EPYC).", "r²SCAN single point, 127 runs (spin-polarised): from 20 s (18 atoms, 72 k-points) to 1.7 min (30 atoms, 100 k-points) on 16 vCPUs (AMD EPYC), summing to 88 min.", "r²SCAN single point (30 atoms, 48 k-points, spin-polarised): 2.2 min on 16 vCPUs (AMD EPYC).", "phono3py and FourPhonon, phonon Boltzmann transport with three-phonon scattering and randomly sampled four-phonon processes, after a fit of force constants to given forces (6 atoms, 1,859 three-phonon q-points): 4.9 min on 16 vCPUs (AMD EPYC).", "Together these used 25 vCPU-hours."]}}